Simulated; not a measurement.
{"formula": "YbMg2RuH8", "space_group": "P-3m1", "property": "Bader charges", "method": {"name": "r²SCAN, with Bader's analysis of the density", "program": "our DFT code", "known_error": "In our tests on over 100 crystals, our DFT code's and VASP's mean charges of an element differed by 0.01 e in the median, and by about 0.3 e at most, in perchlorates, where our DFT code's match a calculation with all the electrons."}, "notes": ["Sites are numbered by element in the order of the structure's list, and are given only where an element's atoms differ by 0.05 e or more.", "A Bader charge is not an oxidation state: in a salt it's usually smaller, and in an alloy it also counts how the atoms share the space.", "Our own script averages the atoms' charges, and gives any maximum of the density on a bond between two like atoms of a non-metal or metalloid to those atoms.", "The values leave out spin–orbit coupling.", "The remaining notes are on the crystal's structure and ground state.", "r²SCAN binds trivalent Yb too weakly, by about 0.6 eV for each Yb atom beyond its usual error, and divalent YbCl₂ by 0.4, in our tests against measurement.", "r²SCAN puts ytterbium's filled 4f states too high, so the real gap may be much wider than r²SCAN's."], "structure": {"cell": {"a": 4.554, "c": 6.235}, "sites": [["Yb", "1a", 0, 0, 0], ["Mg", "2d", "1/3", "2/3", 0.3617], ["Ru", "1b", 0, 0, 0.5], ["H", "2d", "1/3", "2/3", 0.0576], ["H", "6i", 0.168, 0.832, 0.6655]], "relaxed_in": "r²SCAN", "starting_structure": "a calculated one from the Alexandria database"}, "values": {"mean_charges_e": {"Yb": 1.56, "Mg": 1.67, "Ru": -0.36, "H": -0.57}, "charges_of_unlike_sites_e": {"H1": -0.77, "H2": -0.5}, "mean_basin_volumes_Å3": {"Yb": 16.7, "Mg": 5.5, "Ru": 17.2, "H": 8.4}}, "ground_state": {"method": "r²SCAN", "program": "our DFT code", "energy_above_hull_meV_per_atom": 25, "magnetic_order": "none"}, "notes_on_the_results": {"notes": ["The remaining notes are on the crystal's structure and ground state.", "Spin–orbit coupling takes the ground state's density of states at the Fermi level from 0.00 to 1.75 per eV per atom."]}, "run_times": {"this_property": ["Our DFT code, r²SCAN single point with Bader charges (12 atoms, 972 k-points): 22 s on 4 vCPUs (AMD EPYC)."]}}